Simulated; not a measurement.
{"material": "amorphous La₀.₉P₀.₁O₁.₆ on SiGe", "family": "amorphous insulators on silicon, germanium and other cubic channels", "design": {"channel": "SiGe", "host": "La", "guest": "P", "share": 0.1, "nitrogen": 0}, "what": "one cell of amorphous La₀.₉P₀.₁O₁.₆", "formula": "La32O58P4", "method": "Quenched from the melt with the learned potential PET-MAD, which also gave the vibrations, and relaxed with its cell in r²SCAN (our DFT code). The gap with vibrations is from one snapshot, so its difference from the gap at rest is noisy. A gap is at Γ. It passes over one filled level for every 20 anions, and up to as many empty ones that are spread over fewer than ten atoms. The optical permittivity is from r²SCAN in VASP.", "check_against_measurements": {"summary": "This method failed its check, against internal photoemission from one group on 12 channels and photoemission from seven groups on silicon. Between channels, a change in the insulator's conduction edge over the channel's valence edge was 0.68 eV off (root mean square), where 0.5 was allowed and predicting no change gives 0.70. A change of insulator was 0.69 eV off for electrons, against 0.64, and 0.87 for holes, against 0.92. Without silica, both were about twice as far off as predicting no change. Against internal photoemission, the conduction edges of insulators other than silica lay 0.5 eV too low on silicon, on average, and 0.5 eV too high on germanium. Barriers for holes were 0.7 eV too high on average, and Al₂O₃'s and HfO₂'s on silicon 0.9 to 2.3 eV too high. Nine of the alloy channels weren't compared, SiGe among them. The channel's gap, which the barrier for electrons subtracts, is unchecked, as are the density, the permittivity and the bonds.", "properties": {}}, "caveats": ["By our own rule, a cell is partly crystallised if its cations' strongest Bragg peak is over half a perfect crystal's. Glassy ones have 0.15 to 0.4 of it, and some lie between.", "The hybrid's gaps of these glasses can miss those of real films by about 2 eV either way. Silica's is 9.9 eV against a measured 8.9 (Afanas'ev and Stesmans, 2000)."], "quench_ps": 14.4, "partly_crystallised": true, "density_g_cm3": 5.985, "optical_permittivity_zz": 4.03, "gap_ev": {"r2scan": 4.055, "hse06": 5.073, "dielectric_dependent_pbe0": 5.797, "dielectric_dependent_pbe0_with_vibrations": 5.131}, "cations": {"La": {"anions_around": 6.844, "median_bond_angstrom": 2.471}, "P": {"anions_around": 4.0, "median_bond_angstrom": 1.544}}, "largest_force_left_ev_angstrom": 0.033, "structure_from_learned_potential": {"lattice_angstrom": [[11.45, 0.0, 0.0], [0.0, 11.45, 0.0], [0.0, 0.0, 11.45]], "sites_fractional": [["O", 0.4457, 0.8121, 0.4463], ["La", 0.9496, 0.6064, 0.8143], ["P", 0.6025, 0.6967, 0.9116], ["O", 0.7225, 0.2777, 0.2437], ["La", 0.3304, 0.9469, 0.3426], ["O", 0.9274, 0.997, 0.9418], ["O", 0.2179, 0.7581, 0.2885], ["O", 0.6528, 0.574, 0.9259], ["La", 0.1538, 0.4384, 0.6353], ["O", 0.1526, 0.4949, 0.8504], ["La", 0.7884, 0.6739, 0.5544], ["La", 0.8099, 0.04, 0.1055], ["La", 0.0147, 0.5499, 0.383], ["O", 0.1125, 0.7449, 0.8148], ["O", 0.1285, 0.3056, 0.2103], ["La", 0.0765, 0.8649, 0.9771], ["O", 0.9216, 0.4721, 0.2117], ["La", 0.7936, 0.8929, 0.8251], ["P", 0.4783, 0.366, 0.056], ["O", 0.146, 0.9428, 0.4726], ["O", 0.4651, 0.8264, 0.1961], ["O", 0.5551, 0.2702, 0.0005], ["O", 0.4982, 0.2966, 0.7412], ["O", 0.9097, 0.2318, 0.0713], ["La", 0.4948, 0.9452, 0.0327], ["O", 0.4727, 0.7006, 0.9472], ["La", 0.2871, 0.369, 0.3342], ["La", 0.7669, 0.3735, 0.0409], ["La", 0.3106, 0.311, 0.8237], ["O", 0.5813, 0.0418, 0.6671], ["O", 0.6311, 0.0069, 0.1855], ["P", 0.1757, 0.6899, 0.1818], ["O", 0.4846, 0.3119, 0.3986], ["La", 0.3835, 0.6217, 0.5027], ["La", 0.1245, 0.1465, 0.5263], ["O", 0.429, 0.532, 0.3236], ["La", 0.0053, 0.9032, 0.3211], ["O", 0.8309, 0.0698, 0.719], ["O", 0.2942, 0.7446, 0.6448], ["La", 0.9285, 0.2751, 0.2901], ["O", 0.9032, 0.7585, 0.9505], ["O", 0.6852, 0.8576, 0.5263], ["O", 0.2703, 0.1553, 0.3831], ["O", 0.6119, 0.7372, 0.782], ["La", 0.538, 0.1734, 0.2529], ["La", 0.6328, 0.4591, 0.3593], ["O", 0.386, 0.3095, 0.1373], ["O", 0.3684, 0.5127, 0.7024], ["O", 0.3567, 0.1051, 0.8832], ["O", 0.799, 0.2997, 0.8474], ["O", 0.3511, 0.892, 0.8533], ["La", 0.6272, 0.8492, 0.3206], ["O", 0.2729, 0.2671, 0.6182], ["La", 0.6463, 0.173, 0.8091], ["La", 0.2909, 0.6566, 0.8315], ["O", 0.7814, 0.5278, 0.7015], ["O", 0.9259, 0.0874, 0.4008], ["O", 0.8956, 0.7811, 0.6924], ["O", 0.9602, 0.7413, 0.4381], ["O", 0.6925, 0.2523, 0.5738], ["O", 0.0349, 0.3395, 0.458], ["O", 0.6733, 0.0263, 0.949], ["O", 0.1641, 0.0126, 0.8258], ["La", 0.4925, 0.8706, 0.6331], ["La", 0.093, 0.7912, 0.6111], ["O", 0.6534, 0.6494, 0.2464], ["La", 0.578, 0.4842, 0.7255], ["La", 0.8568, 0.3621, 0.6099], ["La", 0.2107, 0.1471, 0.1152], ["O", 0.562, 0.4413, 0.1302], ["La", 0.8285, 0.6734, 0.1204], ["O", 0.9058, 0.5093, 0.9859], ["O", 0.1921, 0.5571, 0.2002], ["O", 0.2411, 0.7229, 0.0684], ["La", 0.974, 0.1807, 0.8587], ["O", 0.829, 0.8605, 0.2129], ["O", 0.5179, 0.0455, 0.4116], ["La", 0.4538, 0.6338, 0.16], ["O", 0.0122, 0.5752, 0.608], ["O", 0.0438, 0.7166, 0.1647], ["O", 0.2138, 0.515, 0.4571], ["O", 0.4148, 0.442, 0.9654], ["O", 0.0316, 0.2719, 0.6892], ["La", 0.7527, 0.058, 0.5357], ["O", 0.6654, 0.7836, 0.9925], ["O", 0.3283, 0.0227, 0.6766], ["La", 0.0817, 0.4322, 0.053], ["O", 0.8211, 0.4894, 0.4473], ["O", 0.1526, 0.2599, 0.9551], ["P", 0.298, 0.0081, 0.8073], ["O", 0.0939, 0.9873, 0.1531], ["O", 0.5841, 0.5669, 0.5409], ["La", 0.4576, 0.1905, 0.558], ["O", 0.3833, 0.0527, 0.1623]]}, "structure_after_r2scan": {"lattice_angstrom": [[11.304, -0.199, 0.08], [-0.199, 11.746, -0.015], [0.08, -0.015, 11.49]], "sites_fractional": [["O", 0.4358, 0.8097, 0.4476], ["La", 0.9464, 0.6102, 0.819], ["P", 0.5966, 0.7054, 0.914], ["O", 0.7384, 0.2221, 0.1978], ["La", 0.3252, 0.9433, 0.34], ["O", 0.9305, 0.0006, 0.9403], ["O", 0.2086, 0.7558, 0.2891], ["O", 0.6436, 0.5865, 0.9329], ["La", 0.1536, 0.4343, 0.6463], ["O", 0.133, 0.5094, 0.8538], ["La", 0.7885, 0.6793, 0.5563], ["La", 0.8057, 0.041, 0.1077], ["La", 0.0153, 0.5431, 0.3848], ["O", 0.1131, 0.7567, 0.8177], ["O", 0.1406, 0.2948, 0.2034], ["La", 0.0728, 0.8667, 0.9844], ["O", 0.9175, 0.4457, 0.2226], ["La", 0.7963, 0.8961, 0.8253], ["P", 0.4749, 0.3724, 0.0644], ["O", 0.1459, 0.94, 0.4756], ["O", 0.4579, 0.8175, 0.1985], ["O", 0.5385, 0.304, 0.969], ["O", 0.5232, 0.3065, 0.7162], ["O", 0.9375, 0.2495, 0.0503], ["La", 0.492, 0.9349, 0.0371], ["O", 0.4656, 0.71, 0.9522], ["La", 0.2874, 0.3611, 0.3363], ["La", 0.7724, 0.3645, 0.0382], ["La", 0.3375, 0.3179, 0.8247], ["O", 0.5735, 0.0524, 0.6572], ["O", 0.6255, 0.9963, 0.1872], ["P", 0.1672, 0.6898, 0.181], ["O", 0.4894, 0.31, 0.3907], ["La", 0.3824, 0.6197, 0.5038], ["La", 0.1233, 0.1398, 0.531], ["O", 0.4272, 0.5278, 0.3249], ["La", 0.0026, 0.8973, 0.323], ["O", 0.824, 0.0711, 0.7199], ["O", 0.298, 0.7364, 0.6488], ["La", 0.9395, 0.2599, 0.2835], ["O", 0.8976, 0.7624, 0.951], ["O", 0.6812, 0.8582, 0.5266], ["O", 0.2748, 0.1585, 0.4024], ["O", 0.6079, 0.7413, 0.7838], ["La", 0.5418, 0.1655, 0.2517], ["La", 0.6297, 0.4656, 0.3653], ["O", 0.3956, 0.2924, 0.1411], ["O", 0.366, 0.5082, 0.722], ["O", 0.3895, 0.1132, 0.8688], ["O", 0.7964, 0.295, 0.8451], ["O", 0.3697, 0.902, 0.8475], ["La", 0.6219, 0.8462, 0.3216], ["O", 0.2753, 0.2687, 0.6325], ["La", 0.6373, 0.1676, 0.8116], ["La", 0.2839, 0.6608, 0.8377], ["O", 0.7809, 0.5306, 0.7036], ["O", 0.9352, 0.0778, 0.4044], ["O", 0.8979, 0.7856, 0.6924], ["O", 0.9615, 0.735, 0.4393], ["O", 0.718, 0.247, 0.5167], ["O", 0.0266, 0.3402, 0.4504], ["O", 0.669, 0.0291, 0.9511], ["O", 0.1869, 0.0214, 0.8728], ["La", 0.4859, 0.8773, 0.6289], ["La", 0.0969, 0.7856, 0.6095], ["O", 0.6489, 0.6503, 0.2477], ["La", 0.582, 0.496, 0.7324], ["La", 0.8534, 0.3642, 0.6023], ["La", 0.2136, 0.1445, 0.093], ["O", 0.5713, 0.4299, 0.1409], ["La", 0.8204, 0.6772, 0.1172], ["O", 0.9009, 0.5161, 0.9966], ["O", 0.1806, 0.5604, 0.1993], ["O", 0.235, 0.725, 0.0685], ["La", 0.9732, 0.1828, 0.8543], ["O", 0.8255, 0.8622, 0.2145], ["O", 0.5102, 0.0396, 0.4093], ["La", 0.4522, 0.6283, 0.1603], ["O", 0.0197, 0.5739, 0.6135], ["O", 0.0343, 0.7161, 0.1656], ["O", 0.2168, 0.5037, 0.4631], ["O", 0.3959, 0.4604, 0.0075], ["O", 0.0225, 0.2702, 0.6799], ["La", 0.7566, 0.0567, 0.5323], ["O", 0.6628, 0.792, 0.9925], ["O", 0.3068, 0.0224, 0.6808], ["La", 0.0815, 0.4252, 0.0485], ["O", 0.8172, 0.5032, 0.4521], ["O", 0.1706, 0.2706, 0.9381], ["P", 0.311, 0.015, 0.8145], ["O", 0.0957, 0.9898, 0.1587], ["O", 0.5808, 0.5683, 0.5415], ["La", 0.4539, 0.1914, 0.5509], ["O", 0.3782, 0.0481, 0.1609]]}, "run_times": ["r²SCAN and HSE06 on the channel's crystal in our DFT code (8 atoms): 40 s on 16 vCPUs (AMD EPYC).", "melt, quench and vibrations of the glass with PET-MAD, 6 runs (94 atoms): 1,157 to 1,229 s each on 4 vCPUs (Intel Xeon).", "r²SCAN relaxation of the glass in our DFT code, 6 runs (94 atoms): 262 to 1,426 s each on 16 vCPUs (AMD EPYC, Intel Xeon).", "levels of the glass in our DFT code, once with HSE06 and twice with dielectric-dependent PBE0, 6 runs (94 atoms): 282 to 697 s each on 16 vCPUs (AMD EPYC, Intel Xeon).", "melt and quench of the insulator on the channel with PET-MAD, 10 runs (208 atoms): 437 to 889 s each on 16 vCPUs (AMD EPYC, Intel Xeon).", "r²SCAN relaxation of the stack in our DFT code, 10 runs (208 atoms): 221 to 964 s each on 16 vCPUs (AMD EPYC, Intel Xeon)."]}